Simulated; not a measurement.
{"formula": "Y2(CN2)3", "space_group": "C2/m", "property": "point defect", "of": {"defect": "Si on N's site", "site": ["N", "4i", 0.31, 0, 0.6682]}, "method": {"name": "r²SCAN supercell at one k-point, searched from several starting structures in PBEsol, relaxed in VASP, given its energies by single points in our DFT code, corrected for its size, and set against HSE06's band edges", "program": "VASP 6.6.1 for the supercells' structures, with our DFT code for their energies, our DFT code for the band edges and the permittivity, and pydefect 0.10.1 for the correction", "known_error": "Twenty-four acceptors' levels were 0.26 eV from measured ones on average, and mostly too deep; formation energies were 0.5 eV off for Schottky and Frenkel pairs, nearly all in halides, and a like calculation of neutral oxygen vacancies was 0.8 eV off. All those tests but the oxygen vacancies' had VASP's energies for the supercells, and not our DFT code's. The cells weren't relaxed again in our DFT code, which would usually change the energies only slightly. A capture's relaxation and emission peak are more sensitive to that."}, "notes": ["The remaining notes are on the crystal's structure and ground state.", "The gap in r²SCAN is typically 20 to 30% too narrow, by our tests."], "caution": "Some of these results are doubtful; see the notes after them.", "values": {"host_band_gap_eV": 3.57, "stable_charges": [3, 2, 1, -1], "further_charges_may_be_stable": true, "transition_levels": [{"charges": "+3/+2", "above_valence_band_eV": null, "below_conduction_band_eV": null}, {"charges": "+2/+1", "above_valence_band_eV": 1.82, "below_conduction_band_eV": 1.75}, {"charges": "+1/-1", "above_valence_band_eV": null, "below_conduction_band_eV": null}], "formation_energy_with_fermi_level_at_valence_band_top_eV": {"+3": null, "+2": null, "+1": null, "0": 7.61, "-1": 9.55}, "formation_energy_with_fermi_level_in_mid_gap_eV": null, "growth_for_these_energies": {"chemical_potentials_from_elements_at_0_K_eV": {"Si": -2.34, "N": -0.61}, "in_equilibrium_with": ["elemental C", "solid YN from the Materials Project", "solid Y₃Si₆N₁₁ from the Materials Project"]}, "unpaired_electrons": {"+3": null, "+2": null, "+1": null, "-1": 0}, "capture_of_a_carrier": {"charge_before": -1, "captures": "hole", "zero_phonon_line_eV": 1.94, "relaxation_energy_eV": null, "mean_phonon_energy_meV": null, "huang_rhys_factor": null, "classical_barrier_to_nonradiative_capture_eV": null, "emission_peak_if_radiative_eV": null, "emission_width_at_300_K_eV": null}}, "structure": {"cell": {"a": 14.299, "b": 3.779, "c": 5.22, "beta": 95.95}, "sites": [["Y", "4i", 0.1342, 0, 0.5704], ["C", "2a", 0, 0, 0], ["C", "4i", 0.3284, 0, 0.9057], ["N", "4i", 0.0118, 0, 0.2354], ["N", "4i", 0.31, 0, 0.6682], ["N", "4i", 0.3434, 0, 0.1377]], "relaxed_in": "r²SCAN", "starting_structure": "a calculated one from the Materials Cloud three-dimensional crystals database, as copied in the data set Massive Atomic Diversity"}, "ground_state": {"method": "r²SCAN", "program": "our DFT code", "energy_above_hull_meV_per_atom": 0, "magnetic_order": "none"}, "notes_on_the_results": {"notes": ["Charges from +3 to −1 were calculated, in a supercell of 66 atoms whose images lie 10.1 Å apart. There, at one mean-value k-point, away from Γ, VASP relaxed 16 defect structures with PBEsol, and then, with r²SCAN, the best at each charge that the defect held. A relaxation stops, often at its first step in the second functional, once it is predicted to gain under 4 meV more in the first or 8 meV in the second, and that gain is counted. One that runs out of steps may have up to 50 meV left. The size correction (after Kumagai and Oba) uses a static permittivity of 7.9 to 15.9 by axis. Of three sites it is on the one that is lowest at a charge of −1, by 0.24 and 0.47 eV in PBEsol. Its other charges were started only there, and on another site its levels may differ.", "Aligned by the mean electrostatic potential, HSE06's valence-band top lies 0.47 eV below r²SCAN's, and its conduction-band bottom 0.31 eV above r²SCAN's, whose gap is 2.79 eV with the supercell's settings. Unless it is said below, a deep level stays put while those edges move, so its depth changes by that edge's shift.", "The formation energies and levels are from single points in our DFT code with r²SCAN, at the same k-point, on the structures that VASP relaxed: the perfect cell's and the defect's at charges of +3, +2, +1, 0 and −1. The elements' energies are our DFT code's too, as the chemical potentials are. The structures, the spins, the orbitals that decide which states count and the relaxation that follows a capture are VASP's. So are r²SCAN's own gap and band edges above, and the energy by which the perfect crystal traps a carrier, which therefore compares only roughly with the energies here.", "At a charge of −1, it has 1 C at 1.74 Å, where N had 1 C at 1.24 Å, and lies 1.3 Å off the site, and one N atom has moved 2.2 Å away from the defect's site. At a charge of +1, it has 1 C at 1.80 Å and 2 N at 2.08 to 2.11 Å, where N had 1 C at 1.24 Å, and lies 2.3 Å off the site, and one C atom has moved 1.1 Å away from the defect's site. At a charge of +2, with one unpaired electron and 42% of the atoms' spin on one N and one Si, it has 1 C at 1.82 Å and 3 N at 2.00 Å, where N had 1 C at 1.24 Å, and lies 2.5 Å off the site, and one C atom has moved 1.0 Å away from the defect's site. At a charge of +3, it has 1 C at 1.85 Å and 3 N at 1.85 to 1.97 Å, where N had 1 C at 1.24 Å, and lies 2.5 Å off the site, and one C atom has moved 1.1 Å away from the defect's site.", "By these energies the crystal can't form from N₂ at 1000 K and 1 bar (−1.03 eV for N), so the growth that needs the least of that gas is taken, whether or not it is the best.", "At a charge of −1 the defect can capture a hole from the valence-band top, which frees 1.94 eV. The energy that the atoms then give to phonons is too sensitive to the small forces that were left on the initial structure, so it isn't given, and nor is what follows from it. Any error in HSE06's gap passes into these energies. This capture is at the level (0/−1), 1.94 eV above the valence-band top and 1.63 eV below the conduction-band bottom. That isn't among the levels above, since the state at a charge of 0 didn't come out stable. In that state, with one unpaired electron and 57% of the atoms' spin on one Si and one N, it has 1 C at 1.72 Å, where N had 1 C at 1.24 Å, and lies 0.8 Å off the site, and one N atom has moved 1.5 Å away from the defect's site. The hole is taken from its band's edge, though by this method it first traps itself in this crystal, by 0.38 eV, which would lower the zero-phonon line by as much.", "The size correction reaches 1.9 eV, so the energy at a charge of +3 is less sure. The charge +2 came out stable by no more than this method's error, so it may not be stable at all. No charge more positive than +3 was calculated, though it may reach one, so a level may be missing, and the formation energy too high. At a charge of +1, +2 and +3 it has moved so far that it is really an interstitial beside a vacancy. Only the nearest neighbours are listed, so longer bonds may be left out. HSE06 often makes so wide a gap too narrow, by a few tenths of an eV or, in the widest, by over 2 eV, so levels may lie further from one edge or both than is given, and one just inside the true gap may be missed. The edges' error also passes into the formation energies of charged states, and of those with a shallow or localised carrier.", "At one or more charges, the potentials at the distant atoms, on which the correction for the supercell's size is aligned, disagree among themselves. So that correction is unusually uncertain there, and the values that it's likeliest to spoil aren't given.", "With two or more holes, this defect may have a lower structure than the search found, since the atoms around it can then bond or move in more ways than were tried. So the values that this is likeliest to change aren't given, and the others are for the structures that were found.", "At some charges this defect may be lower with a carrier that traps itself beside it, since such a trap wasn't sought at every charge. So the values that this is likeliest to change aren't given, and the others are for the structures that were found."]}, "run_times": {"this_property": ["Our DFT code, r²SCAN single point, 7 runs: from 6 s (11 atoms, 72 k-points) to 31 s (66 atoms, 1 k-point, spin-polarised, charged cell) on 4 vCPUs (Intel Xeon), summing to 2.3 min.", "Our DFT code, HSE06 single point with band energies (11 atoms, 72 k-points, bands at 3 k-points): 37 s on 16 vCPUs (AMD EPYC).", "Our DFT code, r²SCAN single point with band energies (11 atoms, 162 k-points, bands at 4 k-points): 8 s on 4 vCPUs (AMD EPYC).", "Our DFT code, r²SCAN DFPT Γ-point phonons, permittivity and Born charges with their ground state (11 atoms, 135 k-points, further k-points of its own for the field's response): 19 s on 16 vCPUs (AMD EPYC).", "pydefect, finite-size charge corrections, 19 runs: 1 to 2 s each on 4 vCPUs (Intel Xeon), summing to 37 s.", "Its runs, timed or not, include those on the perfect crystal, and any on an element, but not those behind its hull of competing phases."]}}